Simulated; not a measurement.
{"formula": "Pb2ZrTiO6", "space_group": "R3m", "property": "a dopant's or impurity's charge states, levels and formation energy", "of": {"defect": "Rh on Zr's site"}, "series": ["Guests on Zr's site in Pb2ZrTiO6 (R3m)", "Rh on Zr's site in different crystals"], "results": {"r²SCAN": {"method": {"name": "r²SCAN supercell at one k-point, searched from several starting structures in PBEsol, corrected for its size, and set against HSE06's band edges, with the energies of the states that are stable or nearly so from a larger supercell of 130 atoms", "program": "VASP 6.6.1 for the supercells and the alignment of the band edges, and our DFT code for the host's permittivities, gap in HSE06 and competing phases, with our own scripts for the search, the relaxations and the size correction", "known_error": "As it's run here, against 33 measured levels of 4d and 5d metals on a site (21 in Si or Ge), this method was 0.18 eV off on average, or 14% of the gap (35% at worst), and mostly too high, where guessing mid-gap is 26% off. Any that it didn't find in the gap (5) count as at its edge. That passed our mark. The tests of the method as it's run here weren't blind: the calculation, and our rules for which values count, were refined after results on those cases had been seen, though nothing was fitted to them. Formation energies were checked only for 8 interstitial 3d metals in Si, and were 0.43 eV (16%) from measured ones on average, and mostly too low.", "formation_energies": "They are VASP's, all lowered by 0.10 eV, which is our DFT code's difference from it on single points at a charge of −1, each with its own elements. That is because VASP's PAW files here are lighter."}, "values": {"host_band_gap_in_HSE06_eV": 3.88, "stable_charges": [2, 1, 0, -1, -5], "further_charges_may_be_stable": true, "transition_levels": [{"charges": "+2/+1", "above_valence_band_eV": 0.69, "below_conduction_band_eV": 3.19}, {"charges": "+1/0", "above_valence_band_eV": 0.97, "below_conduction_band_eV": 2.91}, {"charges": "0/-1", "above_valence_band_eV": 1.19, "below_conduction_band_eV": 2.69}, {"charges": "-1/-5", "above_valence_band_eV": 2.9, "below_conduction_band_eV": 0.98}], "formation_energy_with_fermi_level_at_valence_band_top_eV": {"+2": -1.05, "+1": -0.35, "0": 0.62, "-1": 1.81, "-2": 4.86, "-3": 7.79, "-4": 10.77, "-5": 13.41}, "formation_energy_with_fermi_level_in_mid_gap_eV": -0.13, "growth_for_these_energies": {"favours_the_defect": "most", "chemical_potentials_from_elements_at_0_K_eV": {"Rh": -0.62, "Zr": -8.84}, "in_equilibrium_with": ["the phases into which the crystal would decompose, in its place", "solid Pb₃Rh₇O₁₅ from the Materials Project", "solid Pb₂Rh₂O₇ (structure by analogy)", "solid PbO from the Materials Project", "solid ZrO₂ from the Materials Project"]}, "unpaired_electrons": {"+2": 3, "+1": 2, "0": 1, "-1": 0, "-5": 0}}, "bader_charges": {"method": "Bader's partition of r²SCAN's density in our DFT code, on VASP's structures and spins, in units of e. They are usually much smaller than formal charges.", "by_the_cell's_charge": {"+5": {"guest": 1.91, "atom_that_it_replaces": 2.64, "nearest_neighbours": [{"element": "O", "count": 6, "mean_charge": -0.99, "in_the_perfect_crystal": -1.3}]}, "+2": {"guest": 1.91, "atom_that_it_replaces": 2.64, "nearest_neighbours": [{"element": "O", "count": 6, "mean_charge": -1.06, "in_the_perfect_crystal": -1.3}]}, "+1": {"guest": 1.8, "atom_that_it_replaces": 2.64, "nearest_neighbours": [{"element": "O", "count": 6, "mean_charge": -1.1, "in_the_perfect_crystal": -1.3}]}, "0": {"guest": 1.62, "atom_that_it_replaces": 2.64, "nearest_neighbours": [{"element": "O", "count": 6, "mean_charge": -1.15, "in_the_perfect_crystal": -1.3}]}, "−1": {"guest": 1.37, "atom_that_it_replaces": 2.64, "nearest_neighbours": [{"element": "O", "count": 6, "mean_charge": -1.19, "in_the_perfect_crystal": -1.3}]}, "−5": {"guest": 0.01, "atom_that_it_replaces": 2.64, "nearest_neighbours": [{"element": "O", "count": 3, "mean_charge": -1.22, "in_the_perfect_crystal": -1.31}]}}}, "second_code": {"method": "Our DFT code repeated the stable states in r²SCAN as single points on VASP's structures and spins, with its own PAW files and its own energies of the elements. It then searched each for a lower electronic state, with the spin free and the atoms held. The structures, the band edges, any change in a larger supercell and any hydrogen-like estimate are taken from the first calculation, so those aren't checked.", "levels_above_valence_band": {"(+2/+1)": {"VASP_eV": 0.69, "dft_eV": 0.68, "difference_as_percent_of_the_gap": -0.3}, "(+1/0)": {"VASP_eV": 0.97, "dft_eV": 0.99, "difference_as_percent_of_the_gap": 0.3}, "(0/−1)": {"VASP_eV": 1.19, "dft_eV": 1.22, "difference_as_percent_of_the_gap": 0.7}, "(−1/−5)": {"VASP_eV": 2.9, "dft_eV": 2.9, "difference_as_percent_of_the_gap": -0.1}}, "formation_energy_from_the_elements_in_mid_gap": {"VASP_eV": 8.19, "dft_eV": 8.09, "difference_as_percent": -1.2}, "search_by_charge": {"+5": "It found no state more than 0.05 eV lower.", "+2": "It found no state more than 0.05 eV lower.", "+1": "It found no state more than 0.05 eV lower.", "0": "It found no state more than 0.05 eV lower.", "−1": "It found no state more than 0.05 eV lower.", "−5": "It found no state more than 0.05 eV lower."}}, "g0w0": {"method": "Our DFT code ran G₀W₀ from r²SCAN, without spin–orbit coupling, on the host's own cell, with a k-mesh of 4×4×4, and on the defect's closed shells, with the supercell's 60 sites and one k-point. A closed shell's quasiparticle gives the level with the atoms held, and our own code corrects that for the cell's size, taking its charge as a point. VASP's energy of the relaxation that follows is added where an electron leaves, and subtracted where one arrives. A level that takes several electrons at once is the mean of its steps. These levels weren't converged in the cell's size or checked against measurements, and a d or f level can depend strongly on the functional from which G₀W₀ starts.", "host's_gap_eV": 4.11, "levels": {"(0/−1)": {"r²SCAN's_level_as_percent_of_HSE06's_gap": 31, "G₀W₀'s_level_above_its_valence_band_eV": 1.26, "as_percent_of_its_gap": 31, "steps": [{"from_charge": -1, "to_charge": 0, "G₀W₀'s_level_with_the_atoms_held_eV": 0.75, "r²SCAN's_relaxation_energy_eV": 0.66, "change_in_a_larger_supercell_eV": -0.14}]}}}}, "HSE06": {"method": {"name": "HSE06 supercell at one k-point, with the atoms relaxed from where r²SCAN left them after a search in PBEsol, and corrected for its size, with r²SCAN's changes of energy in a larger supercell of 130 atoms", "program": "Our DFT code, after the semilocal runs in VASP 6.6.1, with our own scripts for the search, the relaxations and the size correction", "known_error": "As it's run here, against 33 measured levels of 4d and 5d metals on a site (21 in Si or Ge), this method was 0.12 eV off on average, or 10% of the gap (32% at worst), and mostly too high, where guessing mid-gap is 26% off. Any that it didn't find in the gap (6) count as at its edge. That passed our mark. The tests of the method as it's run here weren't blind: the calculation, and our rules for which values count, were refined after results on those cases had been seen, though nothing was fitted to them."}, "values": {"stable_charges": null, "transition_levels": null}}, "DD-RSH-CAM": {"method": {"name": "DD-RSH-CAM supercell at one k-point, with the atoms relaxed from where r²SCAN left them after a search in PBEsol, and corrected for its size, with r²SCAN's changes of energy in a larger supercell of 130 atoms", "program": "Our DFT code, after the semilocal runs in VASP 6.6.1, with our own scripts for the search, the relaxations and the size correction", "known_error": "As it's run here, against 31 measured levels of 4d and 5d metals on a site (21 in Si or Ge), this method was 0.17 eV off on average, or 13% of the gap (32% at worst), and mostly too high, where guessing mid-gap is 25% off. Any that it didn't find in the gap (6) count as at its edge. That passed our mark. It gave no value for 2 more. The tests of the method as it's run here weren't blind: the calculation, and our rules for which values count, were refined after results on those cases had been seen, though nothing was fitted to them."}, "values": {"stable_charges": null, "transition_levels": null}}}, "formation_energy_from_the_elements_in_mid_gap": {"about": "The guest comes from its element at 0 K, and any atom that it replaces returns to its own, so no compound limits their chemical potentials. The Fermi level is in the middle of HSE06's gap, and each method has its own lowest charge there. The elements have r²SCAN's structures and magnetic orders in each method, but for weak moments and moves worth under 0.05 eV, and any change that r²SCAN found in a larger supercell is added in each. Unless it's noted otherwise, the r²SCAN and rev-vdW-DF2 values are VASP's, shifted by our DFT code's difference from it on single points in r²SCAN. The HSE06 value comes from the same code and supercells as its levels, with no dispersion forces. The rev-vdW-DF2 value comes from single points in VASP on r²SCAN's structures and spins, at each charge within 0.5 eV of the lowest in r²SCAN. HSE06's and rev-vdW-DF2's formation energies haven't been checked against measurements.", "r²SCAN": {"program": "VASP, shifted towards our DFT code", "charge": -1, "energy_eV": 8.09}, "HSE06": {"no_value": "It isn't settled in this method."}, "rev-vdW-DF2": {"program": "VASP, shifted towards our DFT code", "charge": -1, "energy_eV": 7.85}, "agreement": {"on_the_sign": "they agree", "spread_eV": 0.24, "spread_as_percent_of_the_mean_size": 3}}, "explaining_quantities": {"about": "These are for the first supercell, and the charges that came out stable, except those whose energy is only an estimate. Each functional relaxes from the last one's structure, and stops once it's predicted to gain under 8 meV more (16 in r²SCAN, after its first step), so distances may be a few hundredths of an Å off its own minimum, or still the last one's. One k-point can split bonds that should be equal, by as much as 6% for a soft centre in a narrow gap, and so a splitting of that size doesn't show a real distortion. A guest's move off its site may be false too. Orbitals are Kohn–Sham ones at the supercell's one k-point, which misses the band edges, and count from that functional's own valence-band top with no correction for the cell's charge, so they aren't transition levels. The nearest atoms needn't all be bonded.", "host_band_edges_on_r²SCAN's_structure_with_the_mean_potentials_aligned": {"r²SCAN": {"valence_band_top_eV": 0.0, "conduction_band_bottom_eV": 2.99}, "HSE06": {"valence_band_top_eV": -0.43, "conduction_band_bottom_eV": 3.45}}, "host_static_permittivity_in_r²SCAN_principal_values": [30.0, 177.4, 177.4], "r²SCAN": {"moments_and_shares": "within VASP's atomic spheres", "nearest_atoms_of_the_replaced_atom_Å": {"O": [2.02, 2.02, 2.02, 2.19, 2.19, 2.2]}, "by_charge": {"+5": {"is_settled": false, "nearest_atoms_Å": {"O": [1.9, 1.9, 1.93, 1.97, 1.98, 1.99]}, "guest_off_its_site_Å": 0.21, "largest_move_of_a_host_atom_Å": 0.54, "the_cell's_moment_μB": 0, "highest_filled_orbital": {"eV": 0.09, "percent_on_the_guest": 4}, "lowest_empty_orbital": {"eV": 0.4, "percent_on_the_guest": 25}}, "+2": {"nearest_atoms_Å": {"O": [1.88, 1.9, 1.9, 2.0, 2.03, 2.03]}, "guest_off_its_site_Å": 0.19, "largest_move_of_a_host_atom_Å": 0.37, "the_cell's_moment_μB": 3, "moment_on_the_guest_μB": 1.27, "highest_filled_orbital": {"eV": 0.02, "percent_on_the_guest": 9}, "lowest_empty_orbital": {"eV": 0.61, "percent_on_the_guest": 44}}, "+1": {"nearest_atoms_Å": {"O": [1.86, 1.93, 1.95, 2.02, 2.04, 2.06]}, "guest_off_its_site_Å": 0.19, "largest_move_of_a_host_atom_Å": 0.37, "the_cell's_moment_μB": 2, "moment_on_the_guest_μB": 1.02, "highest_filled_orbital": {"eV": 0.33, "percent_on_the_guest": 47}, "lowest_empty_orbital": {"eV": 0.74, "percent_on_the_guest": 51}}, "0": {"nearest_atoms_Å": {"O": [1.93, 1.94, 2.02, 2.04, 2.06, 2.08]}, "guest_off_its_site_Å": 0.19, "largest_move_of_a_host_atom_Å": 0.41, "the_cell's_moment_μB": 1, "moment_on_the_guest_μB": 0.61, "highest_filled_orbital": {"eV": 0.6, "percent_on_the_guest": 51}, "lowest_empty_orbital": {"eV": 1.09, "percent_on_the_guest": 62}}, "-1": {"nearest_atoms_Å": {"O": [2.02, 2.04, 2.04, 2.07, 2.07, 2.07]}, "guest_off_its_site_Å": 0.21, "largest_move_of_a_host_atom_Å": 0.44, "the_cell's_moment_μB": 0, "highest_filled_orbital": {"eV": 0.77, "percent_on_the_guest": 63}, "lowest_empty_orbital": {"eV": 3.07, "percent_on_the_guest": 24}}, "-5": {"nearest_atoms_Å": {"O": [2.0, 2.07, 2.42], "Pb": [2.59, 2.66], "Ti": [2.92]}, "guest_off_its_site_Å": 1.27, "largest_move_of_a_host_atom_Å": 1.06, "the_cell's_moment_μB": 0, "highest_filled_orbital": {"eV": 1.62, "percent_on_the_guest": 45}, "lowest_empty_orbital": {"eV": 3.09, "percent_on_the_guest": 1}}}}}, "structure": {"host": {"relaxed_in": "r²SCAN", "relaxed_by": "our DFT code", "cell": {"a": 5.734, "c": 14.243}, "sites": [["Pb", "3a", 0, 0, 0], ["Pb", "3a", 0, 0, 0.4975], ["Zr", "3a", 0, 0, 0.7297], ["Ti", "3a", 0, 0, 0.2297], ["O", "9b", 0.1667, 0.8333, 0.2936], ["O", "9b", 0.1768, 0.8232, 0.7988]], "starting_structure": "a calculated one from the Materials Project"}, "defect_in_r²SCAN": {"supercell_vectors_Å": [[5.734, -6.621, -4.748], [-2.867, 8.276, -4.748], [5.734, 6.621, 4.748]], "the_16_nearest_atoms_from_the_guest_by_charge_Å": {"+5, not settled": [["O", -0.42, 1.53, 1.04], ["O", -1.17, -1.11, 1.0], ["O", 1.51, -0.52, 1.08], ["O", -1.47, 0.46, -1.24], ["O", 1.18, 1.08, -1.17], ["O", 0.42, -1.5, -1.25], ["Pb", 0.09, 0.04, -3.08], ["Pb", -2.82, -1.52, -0.7], ["Pb", 2.83, -1.61, -0.75], ["Pb", 0.09, 3.26, -0.75], ["Pb", 2.77, 1.52, 1.54], ["Pb", 0.09, -3.17, 1.6], ["Pb", -2.76, 1.66, 1.66], ["Pb", 0.01, 0.02, 3.89], ["Ti", -2.91, 1.73, -2.24], ["Ti", 0.01, -3.41, -2.23]], "+2": [["O", -0.24, 1.56, 1.02], ["O", -1.25, -1.02, 1.01], ["O", 1.48, -0.6, 1.04], ["O", 0.25, -1.54, -1.24], ["O", -1.49, 0.61, -1.24], ["O", 1.3, 1.0, -1.2], ["Pb", 0.01, -0.04, -3.2], ["Pb", -2.83, -1.56, -0.76], ["Pb", 0.03, 3.24, -0.78], ["Pb", 2.8, -1.64, -0.77], ["Pb", 2.74, 1.54, 1.56], ["Pb", -0.01, -3.15, 1.57], ["Pb", -2.8, 1.67, 1.58], ["Pb", -0.04, 0.03, 3.94], ["Ti", 2.91, 1.65, -2.21], ["Ti", -2.89, 1.71, -2.21]], "+1": [["O", -1.3, -0.88, 1.01], ["O", 0.08, 1.6, 1.07], ["O", 1.45, -0.76, 1.06], ["O", 1.37, 0.86, -1.21], ["O", 0.09, -1.6, -1.26], ["O", -1.47, 0.81, -1.19], ["Pb", 0.06, -0.17, -3.2], ["Pb", 0.02, 3.2, -0.73], ["Pb", 2.76, -1.66, -0.76], ["Pb", 2.56, 1.48, 1.52], ["Pb", -2.87, -1.54, -0.76], ["Pb", -0.04, -3.08, 1.56], ["Pb", -2.84, 1.68, 1.6], ["Pb", -0.1, 0.05, 3.95], ["Ti", -2.84, 1.7, -2.18], ["Ti", 2.91, 1.64, -2.21]], "0": [["O", -1.34, -0.9, 1.07], ["O", 0.05, 1.61, 1.08], ["O", 1.47, -0.82, 1.12], ["O", 0.1, -1.61, -1.24], ["O", 1.43, 0.85, -1.22], ["O", -1.49, 0.81, -1.2], ["Pb", 0.11, -0.16, -3.2], ["Pb", 0.02, 3.2, -0.72], ["Pb", -2.83, -1.5, -0.73], ["Pb", 2.74, -1.65, -0.74], ["Pb", 2.54, 1.46, 1.51], ["Pb", -0.04, -2.95, 1.51], ["Pb", -2.79, 1.65, 1.6], ["Ti", -2.83, 1.69, -2.17], ["Pb", -0.11, 0.08, 3.95], ["Ti", 2.9, 1.63, -2.21]], "-1": [["O", 0.0, 1.66, 1.15], ["O", 1.45, -0.85, 1.15], ["O", -1.45, -0.85, 1.15], ["O", -1.48, 0.83, -1.18], ["O", 0.0, -1.67, -1.22], ["O", 1.48, 0.85, -1.17], ["Pb", -0.02, -0.23, -3.17], ["Pb", -2.78, -1.53, -0.7], ["Pb", -0.01, 3.17, -0.68], ["Pb", 0.0, -2.88, 1.51], ["Pb", 2.51, 1.44, 1.52], ["Pb", 2.79, -1.62, -0.7], ["Pb", -2.55, 1.5, 1.56], ["Ti", 2.85, 1.62, -2.18], ["Ti", -2.84, 1.7, -2.16], ["Pb", 0.01, 0.06, 4.02]], "-5": [["O", -1.99, 0.13, -0.18], ["O", 2.05, -0.24, -0.01], ["O", 0.61, 2.34, -0.01], ["Pb", 0.25, -2.56, 0.25], ["Pb", 0.41, 0.59, 2.56], ["Ti", -2.42, -1.07, 1.22], ["O", 0.53, -1.25, -2.64], ["Pb", -1.96, -0.83, -2.22], ["O", -0.98, 1.31, -2.69], ["O", -1.03, -2.14, 2.3], ["Pb", -2.44, 2.46, 0.22], ["O", 1.97, 1.3, -2.55], ["O", -2.33, -2.67, -0.09], ["O", 1.91, -1.95, 2.27], ["Pb", 3.03, 1.89, 0.21], ["O", -2.59, 0.35, 2.47]]}}}, "notes": {"on all the methods": ["Charges from +6 to −5 were calculated, in a supercell of 60 atoms whose images lie 10.0 Å apart. There, at one mean-value k-point, away from Γ, VASP relaxed 201 defect structures with PBEsol, and then, with r²SCAN, the best at each charge that the defect held. A relaxation stops, often at its first step in the second functional, once it is predicted to gain under 4 meV more in the first or 8 meV in the second (16 after its first step), and that gain is counted. One that runs out of steps may have up to 50 meV left. The size correction (after Kumagai and Oba) uses a static permittivity of 30 to 177 by axis. Of the structures in PBEsol, 104 began from random distortions, at charges of +5, +3, +2, +1, 0, −1, −2, −3, −4 and −5. Where PBEsol left other forms near the best there, the lowest few were relaxed in r²SCAN too. Last, six in PBEsol began from the best structure of a nearby charge. That stage, with its finds carried to nearby charges, lowered the first supercell's own state by 0.13 eV at −3. Since the first supercell's size can decide between close structures, five more of them, at charges of +5, +2 and +1, were relaxed in r²SCAN in a larger one too. No clearly lower state came of that.", "Every value leaves out spin–orbit coupling, which in r²SCAN narrows the host's gap by 0.03 eV (1%).", "The host was relaxed with its symmetry kept. On a coarser k-mesh that both codes took, VASP's gap with the supercell's PAW files differs from our DFT code's in HSE06 by −0.056 eV (−1.4%), and in DD-RSH-CAM by +0.013 eV (+0.3%). The conduction-band bottom is set by our DFT code's gap, so depths below it from VASP's cells would change by as much against VASP's own.", "DD-RSH-CAM's share of exact exchange comes from the electronic permittivity in r²SCAN, and wasn't made self-consistent. Fitted to the screening in the random-phase approximation on r²SCAN's bands, its inverse range is 1.40 Å⁻¹.", "The search can still miss a lower structure. In 91 settled defects of a random sample, twelve further random starting structures at each charge that they held lowered the least energy at some Fermi level by over 0.1 eV in 11, in r²SCAN's first supercell. The median of those falls was 0.4 eV (17% of the gap), and the largest 1.9 eV. Counting unstable charges too, 27 of 424 states fell by over 0.1 eV. This record's values include no such further random structures.", "At a charge of −3, the stage with random starts replaced the search's earlier state, for a gain of under 0.5 eV. That earlier state didn't go on to any larger supercell or hybrid, where it could be the lower. ", "To scale any error here, 0.1 eV is 2.6% of this crystal's gap in HSE06. The tests and other runs of ours that the methods' notes cite mostly used earlier builds of the programs."], "on r²SCAN": ["Aligned by the mean electrostatic potential, HSE06's valence-band top lies 0.43 eV below r²SCAN's, and its conduction-band bottom 0.46 eV above r²SCAN's, whose gap is 2.99 eV with the supercell's settings. Unless it is said below, a deep level stays put while those edges move, so its depth changes by that edge's shift.", "With r²SCAN, VASP also relaxed the states that are stable or nearly so in a larger supercell, of 130 atoms whose images lie 12.8 Å apart, and corrected them likewise. That changed their energies by +1.11 eV at +5, +0.78 eV at +4, +0.46 eV at +3, +0.23 eV at +2, +0.08 eV at +1, −0.02 eV at 0, −0.16 eV at −1, −0.04 eV at −2, +0.01 eV at −3, −0.21 eV at −4 and −0.06 eV at −5. The results include those changes, while the structures and the relaxation that follows a capture are the first cell's. Any other charge takes the change of the nearest one that was repeated. Counting from the valence-band top, the first cell alone gave (+5/+2) at 0.53 eV; (+2/+1) at 0.84 eV; (+1/0) at 1.07 eV; (0/−1) at 1.34 eV; (−1/−5) at 2.88 eV. Not all of that is settled. A still larger cell might move (+5/+2), (+2/+1), (0/−1) and the formation energy by up to as much again, either way.", "The level (−1/−5) takes more than one electron at once (negative U), and there the charge −2 lies 0.15 eV higher, −3 lies 0.17 eV higher and −4 lies 0.25 eV higher.", "At a charge of 0, with one unpaired electron and 62% of the atoms' spin on one Rh, it has 6 O at 1.93 to 2.08 Å, where Zr had 6 O at 2.01 to 2.21 Å. At a charge of +1, with two unpaired electrons and 54% of the atoms' spin on one Rh, it has 6 O at 1.86 to 2.06 Å, where Zr had 6 O at 2.01 to 2.21 Å. At a charge of +2, with three unpaired electrons and 46% of the atoms' spin on one Rh, it has 6 O at 1.88 to 2.03 Å, where Zr had 6 O at 2.01 to 2.21 Å. At a charge of −5, it has 3 O at 2.00 to 2.42 Å, where Zr had 6 O at 2.01 to 2.21 Å (of which 3 O are now 2.97 to 3.47 Å away), and lies 1.3 Å off the site, and one O atom has moved 1.1 Å off its site.", "These energies put the crystal 31 meV per atom above its competing phases of other formulas, so it is taken as level with them, which narrows the chemical potentials' range or fixes them.", "Of that relaxation, 0.25 eV is the correction for the cell's size, mostly for the ions' polarisation beyond it. The motion and its forces are only those within the cell. By the forces that set off that motion, the phonons' mean energy is 39 meV, and so the Huang–Rhys factor is 16. That makes the band 0.37 eV wide at half its height in the cold, and 0.46 eV at 300 K. The two states' parabolas cross 1.6 eV up, which is the classical barrier to capture without light. Any error in HSE06's gap passes into these energies. That isn't among the levels above, since the state at a charge of −4 misses being stable by 0.25 eV where it comes nearest. In that state, with one unpaired electron and 64% of the atoms' spin on one Rh, it has 3 O at 1.98 to 2.24 Å, where Zr had 6 O at 2.01 to 2.21 Å (of which 3 O are now 2.95 to 3.42 Å away), and lies 1.2 Å off the site, and one O atom has moved 0.9 Å off its site. Stiff modes rule the phonons' mean energy, so the Huang–Rhys factor is a lower bound. This isn't the light of a transition within Rh's own d or f shells, which wasn't calculated. In our tests of an earlier version of this method in GaN, emission peaks were 0.15 to 0.9 eV too low, or 4 to 26% of its gap.", "At a charge of +6 at least one starting structure didn't settle, or moved atoms too far out for this cell, and is left out. Where Rh has a partly filled d or f shell, its levels are less sure, since r²SCAN misplaces such a shell. At a charge of +6 the search's last stage found a form 1.6 eV lower in PBEsol. It isn't counted, since it moved atoms too far out for this cell, may have distorted the crystal as a whole, or didn't settle in r²SCAN, so such a state isn't ruled out, and the energy and levels at that charge may be off by as much. At a charge of +5 the correction for the cell's size is −1.2 eV. It takes the charge as a point, and hasn't been tested here at so high a charge, so what rests on that state is less sure than usual. The search stops at a charge of +6, though the defect may have more electrons to lose. So a level may be missing, and the formation energy too high where the Fermi level is low. Runs beyond it were made, but some didn't settle or moved atoms too far out for this cell.", "The charge +4 misses being stable by 0.48 eV. But its hole is taken to move with the valence-band top from r²SCAN to HSE06, which adds 0.43 eV, while those at +5 aren't, in much the same structure. So it may be stable, and its energy and levels aren't settled. Whether a charge more positive than +2 is stable isn't known, since that turns on an energy that this method can't give.", "These numbers aren't settled, and are only for information. With the Fermi level at the valence-band top, the formation energy came out at −1.11 eV at a charge of +6, −1.77 eV at +5, −1.05 eV at +4 and −0.88 eV at +3. Counted from the valence-band top, the runs put the level (+5/+2) at 0.24 eV.", "O₂ is taken as no richer than at 1000 K and 1 bar, and all else is at 0 K. With the Fermi level less than 0.52 eV above the valence-band top, or less than 2.07 eV below the conduction-band bottom, its energy is below zero, so it would form until it had pushed the Fermi level back.", "The charge 0 is stable by only 0.11 eV, which is within this method's error, so it may not be stable at all. In such a compound of Pb and Ti, HSE06's gap may be too wide as well as too narrow, and the levels' depths err with it. The edges' error also passes into the formation energies of charged states, and of those with a shallow or localised carrier.", "The chemical potentials rest on energies at 0 K in r²SCAN, by our DFT code, of the elements, the host and any competing phases, each relaxed within its symmetry and searched for lower magnetic states in small cells. Those phases were picked from lists of known and predicted crystals by earlier calculations and learned potentials' estimates, so one may have been missed. Unmeasured cells that seem to be only the host with a little of the guest weren't counted.", "The potentials depend on a compound of which our lists have no measured structure. If it isn't really so stable, the defect would usually cost less.", "Only the nearest neighbours are listed, so longer bonds may be left out."], "on HSE06": ["Our DFT code then relaxed the perfect cell and twelve of the defect's structures in HSE06, on the same lattice. The perfect cell's atoms moved by up to 0.04 Å, which gained 0.07 eV, and the defect's structures were given the same moves beforehand. The valence-band top and the gap of 3.92 eV are HSE06's by our DFT code for the crystal's own cell, whose atoms were relaxed likewise, but on a k-mesh and with its symmetry kept. That widened the gap by 0.04 eV.", "At each structure's end our DFT code searched for a lower electronic state, with the net spin free. The atoms were held in that search, so it can miss a state that is lower only once they have moved. For the states that count it found none more than 0.03 eV lower.", "With r²SCAN, VASP also relaxed the states that are stable or nearly so in a larger supercell, of 130 atoms whose images lie 12.8 Å apart, and corrected them likewise. That changed their energies by +1.11 eV at +5, +0.78 eV at +4, +0.46 eV at +3, +0.23 eV at +2, +0.08 eV at +1, −0.02 eV at 0, −0.16 eV at −1, −0.04 eV at −2, +0.01 eV at −3, −0.21 eV at −4 and −0.06 eV at −5. HSE06 wasn't run in that cell, and its energies at those charges are given the same changes. A still larger cell might move a level by up to as much again, either way. Any other charge takes the change of the nearest one that was repeated.", "Its levels in HSE06 aren't settled, since not every run finished soundly.", "Counting from the valence-band top, the study from r²SCAN's energies, in HSE06's gap of 3.88 eV on r²SCAN's structure, has (+5/+2) at 0.24 eV; (+2/+1) at 0.69 eV; (+1/0) at 0.97 eV; (0/−1) at 1.19 eV; (−1/−5) at 2.90 eV. Not all of that study's levels are settled.", "These further numbers aren't settled. A state at a charge of +5 isn't counted, since our DFT code's search led to an electronic state 0.43 eV lower, for which there is no sound result. If it is counted, then by HSE06's own states, at +6, +5, +4, +3, +2, +1, 0, −1, −2, −3, −4 and −5, (+5/+1) lies 0.29 eV above the valence-band top, (+1/0) lies 0.70 eV above the valence-band top, (0/−1) lies 0.99 eV above the valence-band top, (−1/−3) lies 0.99 eV below the conduction-band bottom and (−3/−5) lies 0.95 eV below the conduction-band bottom."], "on DD-RSH-CAM": ["Our DFT code then relaxed the perfect cell and twelve of the defect's structures in DD-RSH-CAM, on the same lattice. The perfect cell's atoms moved by up to 0.06 Å, which gained 0.17 eV, and the defect's structures were given the same moves beforehand. The valence-band top and the gap of 4.42 eV are DD-RSH-CAM's by our DFT code for the crystal's own cell, whose atoms were relaxed likewise, but on a k-mesh and with its symmetry kept. That widened the gap by 0.05 eV. DD-RSH-CAM's share of exact exchange falls from 100% at short range to 16% at long range, which is the inverse of the crystal's electronic permittivity, and is half way between at 0.3 Å. Where a band edge is made of d levels whose shell isn't full, DD-RSH-CAM's gap can be far too wide: by 1 to 3 eV in the monoxides from MnO to NiO (Liu et al., 2020, J. Phys.: Condens. Matter 32, 015502). In our tests it is 0.7 eV too wide in TiO₂, whose shell is empty, and in LiCoO₂, whose cobalt has no moment, it is 6.5 eV where HSE06 gives 4.2.", "At each structure's end our DFT code searched for a lower electronic state, with the net spin free. The atoms were held in that search, so it can miss a state that is lower only once they have moved. At a charge of +4 the state that counts is that search's, with five unpaired electrons, and lies 0.14 eV below the state with one unpaired electron from which the search began, which is part of its gain on relaxing.", "With r²SCAN, VASP also relaxed the states that are stable or nearly so in a larger supercell, of 130 atoms whose images lie 12.8 Å apart, and corrected them likewise. That changed their energies by +1.11 eV at +5, +0.78 eV at +4, +0.46 eV at +3, +0.23 eV at +2, +0.08 eV at +1, −0.02 eV at 0, −0.16 eV at −1, −0.04 eV at −2, +0.01 eV at −3, −0.21 eV at −4 and −0.06 eV at −5. DD-RSH-CAM wasn't run in that cell, and its energies at those charges are given the same changes. A still larger cell might move a level by up to as much again, either way. Any other charge takes the change of the nearest one that was repeated.", "Its levels in DD-RSH-CAM aren't settled, since not every run finished soundly.", "Counting from the valence-band top, the study from r²SCAN's energies, in HSE06's gap of 3.9 eV, has (+5/+2) at 0.24 eV; (+2/+1) at 0.69 eV; (+1/0) at 0.97 eV; (0/−1) at 1.19 eV; (−1/−5) at 2.90 eV. That puts (+5/+2) 3.64 eV, (+2/+1) 3.19 eV, (+1/0) 2.91 eV, (0/−1) 2.69 eV and (−1/−5) 0.98 eV below HSE06's conduction-band bottom. Not all of that study's levels are settled.", "These further numbers aren't settled. A state at a charge of +5 isn't counted, since our DFT code's search led to an electronic state 0.63 eV lower, for which there is no sound result. If it is counted, then by DD-RSH-CAM's own states, at +6, +5, +4, +3, +2, +1, 0, −1, −2, −3, −4 and −5, (+6/+5) lies 0.43 eV above the valence-band top, (+5/+1) lies 0.43 eV above the valence-band top, (+1/0) lies 0.84 eV above the valence-band top, (0/−1) lies 1.07 eV above the valence-band top, (−1/−2) lies 1.51 eV below the conduction-band bottom, (−2/−3) lies 1.49 eV below the conduction-band bottom and (−3/−5) lies 0.87 eV below the conduction-band bottom."]}, "run_times": ["HSE06 single point, with a search for lower states, in our DFT code (60 atoms): 232 s on 8 vCPUs (AMD EPYC).", "HSE06 relaxation, with a search for lower states, in our DFT code, 13 runs (60 atoms): 218 to 3,591 s each on 8 vCPUs (AMD EPYC, Intel Xeon).", "HSE06 band edges of the host in our DFT code (10 atoms): 26 s on 16 vCPUs (AMD EPYC).", "HSE06 relaxation of the host's own cell in our DFT code (10 atoms): 149 s on 8 vCPUs (Intel Xeon).", "HSE06 band edges of the host in our DFT code (10 atoms): 80 s on 8 vCPUs (Intel Xeon).", "DD-RSH-CAM single point, with a search for lower states, in our DFT code (60 atoms): 562 s on 8 vCPUs (AMD EPYC).", "DD-RSH-CAM relaxation, with a search for lower states, in our DFT code, 13 runs (60 atoms): 348 to 11,664 s each on 8 vCPUs (AMD EPYC, Intel Xeon).", "DD-RSH-CAM band edges of the host in our DFT code (10 atoms): 46 s on 16 vCPUs (AMD EPYC).", "DD-RSH-CAM relaxation of the host's own cell in our DFT code (10 atoms): 126 s on 8 vCPUs (AMD EPYC).", "DD-RSH-CAM band edges of the host in our DFT code (10 atoms): 94 s on 8 vCPUs (AMD EPYC).", "r²SCAN single point, with a search for lower states, in our DFT code, 7 runs (60 atoms): 42 to 217 s each on 8 vCPUs (AMD EPYC, Intel Xeon).", "r²SCAN single point of a reference in our DFT code, 2 runs (1 to 2 atoms): 3 to 8 s each on 8 vCPUs (AMD EPYC).", "G₀W₀ of the host in our DFT code (10 atoms): 34 s on 16 vCPUs (Intel Xeon).", "G₀W₀ of a doped supercell in our DFT code (60 atoms): 46 s on 16 vCPUs (AMD EPYC)."]}